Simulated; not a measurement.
{"series": "Loss of F from M(NtBu)F3 as a radical, in the gas", "what_changes": "the central atom, M", "about": "These values are gathered from the members' own records, and the series may have further members that aren't given here. A pair of members is compared in the methods that have both. The methods disagree on it if two put it in opposite orders, each by more than any stated margin, and it's otherwise too close to tell if one is within that margin. Signs are counted likewise. A percentage is null where the mean size is within the margin. Agreement between methods doesn't show that they're right.", "quantities": [{"quantity": "the reaction's enthalpy at 298 K, in kJ/mol", "methods_and_checks": ["Single points, in Gaussian bases, on PBE0-D3(BJ) structures, with shared vibrational and spin–orbit terms. CCSD(T) is in a triple-zeta basis, with MP2's correction to quadruple zeta. A member may never have been made. The check that follows covers only the members that are marked as within it. On 30 measured transition metals' bond enthalpies (nearly all to F, Cl or methyl, and none of them to Zr or Hf), ωB97M-V is off by a mean of 18 kJ/mol (4.8%), and passes the marks that were set beforehand."], "members": [{"member": "V(NtBu)F3", "note": "It's within the check.", "ωB97M-V": 474.6, "PBE0-D3(BJ)": 478.3, "r²SCAN-D4": 526.5, "ωB97M(2)": 516.2, "CCSD(T)": 495.3}, {"member": "Nb(NtBu)F3", "ωB97M-V": 596.7, "PBE0-D3(BJ)": 589.1, "r²SCAN-D4": 606.1, "ωB97M(2)": 596.9, "CCSD(T)": 593.5}, {"member": "Ta(NtBu)F3", "note": "It's within the check.", "ωB97M-V": 621.9, "PBE0-D3(BJ)": 611.6, "r²SCAN-D4": 626.4, "ωB97M(2)": 620.0, "CCSD(T)": 624.4}], "agreement": {"margin": 4.0, "all methods": {"on_each_member's_sign": {"agree": 3, "disagree": 0}, "on_each_pair's_order": {"agree": 3, "disagree": 0}}, "PBE0-D3(BJ) against ωB97M-V": {"on_each_member's_sign": {"agree": 3, "disagree": 0}, "on_each_pair's_order": {"agree": 3, "disagree": 0}, "mean_difference": -4.73, "mean_absolute_difference_as_percent_of_the_mean_size": 1.3, "mean_absolute_difference_in_changes_between_members_as_percent_of_their_mean_size": 9.5}, "r²SCAN-D4 against ωB97M-V": {"on_each_member's_sign": {"agree": 3, "disagree": 0}, "on_each_pair's_order": {"agree": 3, "disagree": 0}, "mean_difference": 21.9, "mean_absolute_difference_as_percent_of_the_mean_size": 3.9, "mean_absolute_difference_in_changes_between_members_as_percent_of_their_mean_size": 32.2}, "ωB97M(2) against ωB97M-V": {"on_each_member's_sign": {"agree": 3, "disagree": 0}, "on_each_pair's_order": {"agree": 3, "disagree": 0}, "mean_difference": 13.3, "mean_absolute_difference_as_percent_of_the_mean_size": 2.6, "mean_absolute_difference_in_changes_between_members_as_percent_of_their_mean_size": 29.5}, "CCSD(T) against ωB97M-V": {"on_each_member's_sign": {"agree": 3, "disagree": 0}, "on_each_pair's_order": {"agree": 3, "disagree": 0}, "mean_difference": 6.67, "mean_absolute_difference_as_percent_of_the_mean_size": 1.6, "mean_absolute_difference_in_changes_between_members_as_percent_of_their_mean_size": 16.2}}}, {"quantity": "the length of the bond that breaks, in Å", "methods_and_checks": ["Relaxed in PBE0-D3(BJ), in the DFT code. On 33 measured gas-phase bond lengths, PBE0-D3(BJ) is off by a mean of 0.009 Å (0.5%), and passes the marks that were set beforehand."], "members": [{"member": "V(NtBu)F3", "PBE0-D3(BJ)": 1.736}, {"member": "Nb(NtBu)F3", "PBE0-D3(BJ)": 1.874}, {"member": "Ta(NtBu)F3", "PBE0-D3(BJ)": 1.873}]}]}